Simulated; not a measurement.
{"formula": "PtInGa3", "space_group": "P2_1/m", "property": "electric field gradients and quadrupole couplings", "method": {"name": "r²SCAN", "program": "dft", "known_error": "These runs use's own PAW data, which differ from the ground state's."}, "notes": ["The gradients are for atoms at rest. Vzz is the tensor's principal value of largest size. A coupling is the size of eQVzz/h, for the isotope's tabulated quadrupole moment Q (Stone, IAEA, INDC(NDS)-0833, 2021). A site's number counts its element's sites in the structure's order.", "Spin–orbit coupling is left out, which can move the gradients at and beside Pt and In. In our tests it moved some heavy elements' by next to nothing, and Bi's in Bi₂Se₃ by over half.", "We haven't compared a gradient at Pt with measurement, so the known error doesn't cover it."], "caution": "Some of these results are doubtful; see the notes after them.", "values": {"sites": {"Pt": {"Vzz_1e21_V_per_m2": -12.7, "asymmetry": 0.5, "Vzz_axis": "at 86° to its shortest bond (to Ga)"}, "In": {"Vzz_1e21_V_per_m2": 12.1, "asymmetry": 0.74, "isotope": "115In", "quadrupole_coupling_size_MHz": 226, "highest_NQR_line_MHz": 36.0}, "Ga1": {"Vzz_1e21_V_per_m2": -12.9, "asymmetry": 0.17, "isotope": "69Ga", "quadrupole_coupling_size_MHz": 53.4, "highest_NQR_line_MHz": 26.8}, "Ga2": {"Vzz_1e21_V_per_m2": -4.79, "asymmetry": 0.91, "isotope": "69Ga", "quadrupole_coupling_size_MHz": 19.8, "highest_NQR_line_MHz": 11.2}, "Ga3": {"Vzz_1e21_V_per_m2": -2.34, "asymmetry": 0.48, "isotope": "69Ga", "quadrupole_coupling_size_MHz": 9.66, "highest_NQR_line_MHz": 5.01}}}, "structure": {"cell": {"a": 6.339, "b": 3.853, "c": 7.995, "beta": 110.36}, "sites": [["Pt", "2e", 0.0044, 0.25, 0.2524], ["In", "2e", 0.3469, 0.25, 0.8448], ["Ga", "2e", 0.4253, 0.25, 0.3459], ["Ga", "2e", 0.8336, 0.25, 0.9033], ["Ga", "2e", 0.8499, 0.25, 0.5153]], "relaxed_in": "r²SCAN", "starting_structure": "a calculated one from the Alexandria database"}, "ground_state": {"method": "r²SCAN", "program": "dft", "energy_above_hull_meV_per_atom": 65, "magnetic_order": "none"}, "notes_on_the_results": {"notes": ["By Löwdin's projections in the DFT code, Pt's d orbitals hold 8.96 electrons, and dxy + dx²−y² − (dxz + dyz)/2 − dz² is +0.03, with z along the axis of Vzz. These counts move charge from anions to cations, so they compare only between sites with like neighbours, and to about 0.03 electron. A positive imbalance makes Vzz more positive, but uneven p orbitals, which aren't counted, often outweigh it.", "The gradient at Pt is what is left of large parts that cancel.", "At In, Ga1, Ga2 and Ga3, a coarser mesh of k-points may change the gradient by up to a quarter, or by 0.04 × 10²¹ V/m² where it is small.", "Where the asymmetry is near 1, Vzz's sign and axis say little."]}, "run_times": {"this_property": ["r²SCAN single point with electric field gradients (10 atoms, 2,100 k-points): 1.8 min on 16 vCPUs (Intel Xeon).", "r²SCAN single point with electric field gradients on a coarser k-mesh as a check (10 atoms, 1,056 k-points): 72 s on 4 vCPUs (Intel Xeon).", "r²SCAN single point (10 atoms, 480 k-points): 10 s on 16 vCPUs (AMD EPYC).", "Together these used 35 vCPU-minutes."]}}